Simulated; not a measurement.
{"formula": "SrY3In4", "space_group": "P4/mmm", "property": "orbital make-up of the electronic states", "method": {"name": "r²SCAN, with Löwdin's projections of the states", "program": "our DFT code", "known_error": "In our tests on 61 crystals, our DFT code and VASP agreed within 0.05 eV on a centre and 1 point on a share nine times in ten, but another choice of orbitals often changes a share by 10 to 60% of itself, and typically moves a centre by 0.1 eV, or by 0.3 for an early metal's d and 0.7 for a metal's p."}, "notes": ["Our DFT code projects the states on free atoms' orbitals, made orthogonal by Löwdin's method, and our own script averages over energy, so counts and shares are approximate.", "A shell's centre is the mean energy of the middle 80% of its filled states, over all its element's atoms, and its marks are the means around their 10% and 90% points. Its count includes its share of the bonds, so a formally empty shell has one too.", "Energies are from the Fermi level, and states are counted down to −17 eV. A shell may have gaps between its marks, so its centre is a mean and needn't be a level. Weight in a distant band can pull a mark far out, and the centre too.", "Densities of states are of both spins, and are converged to about 5%, except beside narrow peaks and in dips. Those at the Fermi level are averaged over about 0.1 eV, so beside a steep edge they take in its tail.", "The rest of the states lies in shells that aren't named, such as most elements' outer s, or in no orbital, as between the atoms. Most metals' empty p shells aren't projected on, so their neighbours' counts and shares take in part of that weight.", "The empty d shell of Sr is projected on for the shares, and not for the counts.", "The d shells of Sr and Y are wide enough to take in part of the neighbours' states, so their weight in the filled states and at the Fermi level can be too high.", "These states are calculated without spin–orbit coupling, which would split In 5p."], "structure": {"cell": {"a": 5.398, "c": 7.654}, "sites": [["Sr", "1a", 0, 0, 0], ["Y", "1b", 0, 0, 0.5], ["Y", "1c", 0.5, 0.5, 0], ["Y", "1d", 0.5, 0.5, 0.5], ["In", "4i", 0, 0.5, 0.2607]], "relaxed_in": "r²SCAN", "starting_structure": "a calculated one from the Alexandria database"}, "values": {"filled_shells": {"Y 4d": {"electrons_per_atom": 2.1, "centre_eV": -1.94, "lower_mark_eV": -5.5, "upper_mark_eV": -0.2}, "In 5s": {"electrons_per_atom": 1.3, "centre_eV": -5.68, "lower_mark_eV": -7.1, "upper_mark_eV": -3.0}, "In 5p": {"electrons_per_atom": 2.3, "centre_eV": -1.95, "lower_mark_eV": -4.8, "upper_mark_eV": -0.6}}, "states_at_the_fermi_level_per_eV_per_atom": 0.51, "mean_states_per_eV_per_atom_in_ranges_from_the_fermi_level": {"−1.5 to 0 eV": 0.56, "−0.3 to 0 eV": 0.61, "0 to 0.3 eV": 0.47, "0 to 1.5 eV": 0.99}, "shares_at_the_fermi_level_percent": {"Y 4d": 60, "In 5p": 24, "Sr 4d": 9, "In 5s": 4, "the rest": 4}, "states_at_the_fermi_level_per_eV_per_atom_of_its_element": {"Sr 4d": 0.35, "Y 4d": 0.81, "In 5s": 0.036, "In 5p": 0.24}}, "ground_state": {"method": "r²SCAN", "program": "our DFT code", "energy_above_hull_meV_per_atom": 48, "magnetic_order": "none"}, "notes_on_the_results": {"notes": ["Within 1.5 eV of the Fermi level the density of states, per eV and atom and averaged over about 0.1 eV, is highest (1.70) at +1.20 eV. Within 1.5 eV of the Fermi level it is lowest (0.46) at +0.10 eV."]}, "run_times": {"this_property": ["Our DFT code, r²SCAN single point with density of states, 2 runs (8 atoms, 245 k-points, 1,296-point k-mesh for the density of states): 12 to 14 s each on 16 vCPUs (AMD EPYC).", "Of these, the runs added for the analysis of the shells (methods run: r²SCAN) used 3.2 vCPU-minutes.", "Of these, the runs added for the analysis of the Fermi level (methods run: r²SCAN) used 3.7 vCPU-minutes.", "A calculation may also rest on runs that weren't added for it."]}}